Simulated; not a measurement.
{"formula": "La2Rh3PtAs4", "space_group": "P-4m2", "property": "magnetic moments under pressure", "method": {"name": "r²SCAN, from cells of slightly less and more volume with the shape and atoms relaxed, at 0 K", "program": "dft", "known_error": "In our tests of r²SCAN on three strongly magnetic metals, the net moment's fall with pressure was within 12% of the measured one in two of them, but three times too small in YFe₂, and in 29 crystals whose d ln m/d ln V was 1 or more, another meta-GGA found no magnetic order in half, and typically differed by a factor of two in the rest."}, "notes": ["The values leave out spin–orbit coupling.", "The remaining notes are on the crystal's structure and ground state.", "The magnetic orders were compared without spin–orbit coupling, which is strong on Rh, and can change which is lowest."], "caution": "Some of these results are doubtful; see the notes after them.", "values": {"log_moment_slope_with_log_volume": null, "hydrostatic_bulk_modulus_GPa": 140}, "structure": {"cell": {"a": 4.366, "c": 9.892}, "sites": [["La", "2g", 0, 0.5, 0.2543], ["Rh", "1a", 0, 0, 0], ["Rh", "2g", 0, 0.5, 0.6139], ["Pt", "1b", 0.5, 0.5, 0], ["As", "1c", 0.5, 0.5, 0.5], ["As", "1d", 0, 0, 0.5], ["As", "2g", 0, 0.5, 0.8612]], "relaxed_in": "r²SCAN", "starting_structure": "a calculated one from the Alexandria database"}, "ground_state": {"method": "r²SCAN", "program": "dft", "energy_above_hull_meV_per_atom": 34, "magnetic_order": "antiferromagnetic", "kind_of_order_is_decided_in_this_method": false}, "notes_on_the_results": {"notes": ["With 2% less and more volume (steps of 0.02 in ln V), and the shape and atoms relaxed, in the same magnetic order, the pressure changes by +2.93 and −2.66 GPa, which is a bulk modulus of 140 GPa. Each 1% of volume changes a by 0.38% and c by 0.23%.", "The integral of the spin density's size, which is 0.08 μB per atom, changes by −0.90% when squeezed and by −0.33% when stretched. Those make no single slope, as where the spin state changes. The squeezed side alone gives a d ln m/d ln V of 0.45 and the stretched side −0.17, and neither counts as a result.", "Its elastic constants give a hydrostatic bulk modulus of 128 GPa instead, so the modulus and any slopes are rough.", "The remaining notes are on the crystal's structure and ground state.", "The magnetic order is undecided, since the lowest states are too close to rank with confidence. DFT often gives a metal weak moments that the real one lacks, so this one's may not be real."]}, "run_times": {"this_property": ["r²SCAN relaxation in a fixed cell, 7 runs (20 atoms, 256 k-points, spin-polarised): from 37 s (2 steps) to 2.1 min (4 steps) on 16 vCPUs, summing to 9.2 min."]}}